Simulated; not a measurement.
{"formula": "W2Cr3Mn", "space_group": "R-3m", "property": "relaxed structure and formation energy", "method": {"name": "r²SCAN", "program": "dft", "known_error": "On magnetic metals in our tests, it missed measured formation enthalpies by 0.08 eV per atom and volumes by 2% on average. Its competing phases and elements may have used any of our builds. Put on one zero, their energies agreed within 0.13 meV per atom in nine of ten, but about one magnetic run in fifty ended in another state."}, "notes": ["A learned potential took the relaxation's first steps, and DFT finished it. No distortion of lower symmetry was looked for, except any that an order of spins or orbitals brings, so the crystal may be unstable against one.", "The values with spin–orbit coupling rest on a further run, with no atom moved and the spins started along c. All the others leave it out.", "The hull is built from a list of measured and predicted phases of these elements, in the same method. Most of those were relaxed by a learned potential and then loosely by DFT, which in a few left the potential's cell as it was.", "In our tests the cohesive energies of 22 transition metals missed by 0.4 eV per atom on average, and a compound carries its elements' errors in proportion.", "The states at the Fermi level are averaged over about 0.1 eV.", "The formation energy is relative to bcc W, antiferromagnetic bcc Cr and antiferromagnetic δ-Mn (lower in r²SCAN than its usual form).", "Our list of phases has no other structure of this formula, so none was compared.", "r²SCAN puts the magnetic metals Cr, Fe and Co too low in energy beside many of their compounds, so one that has been made can seem unstable, most of all where that element is among its competing phases. In our tests, the formation energies of CoSb, Co₂P, Zr₂Co, HfCo₂, FeGe, FeSi and Cr₃Si lay about 0.1 to 0.2 eV per atom above measured ones, but those of Pt's alloys with Cr or Fe (CrPt₃, FePt, FePt₃ and Fe₃Pt) lay about as far below.", "A non-collinear magnetic order, of which none was calculated, may be lower.", "r²SCAN can give a metal moments that are too large, or that the real one lacks, and can choose the wrong order."], "caution": "Some of these results are doubtful; see the notes after them.", "structure": {"cell": {"a": 4.707, "c": 12.168}, "sites": [["W", "6c", 0, 0, 0.3781], ["Cr", "9d", 0.5, 0, 0.5], ["Mn", "3a", 0, 0, 0]], "relaxed_in": "r²SCAN", "before_relaxation": {"source": "a calculated one from the Alexandria database", "space_group": "R-3m", "cell": {"a": 4.776, "c": 11.816}, "sites": [["W", "6c", 0, 0, 0.3753], ["Cr", "9d", 0.5, 0, 0.5], ["Mn", "3a", 0, 0, 0]]}}, "values": {"formation_energy_eV_per_atom": 0.234, "energy_above_hull_meV_per_atom": 234, "cohesive_energy_eV_per_atom": 4.7, "band_gap_eV": 0.0, "states_at_fermi_level_per_eV_per_atom": 0.82, "unenhanced_sommerfeld_coefficient_mJ_per_K2_per_mol_of_atoms": 1.94, "density_g_per_cm3": 12.35, "volume_Å3_per_atom": 12.97, "magnetic_order": "antiferromagnetic", "kind_of_order_is_decided_in_this_method": false, "net_moment_μB_per_formula_unit": 0.0, "formation_energy_with_spin_orbit_eV_per_atom": 0.238, "band_gap_with_spin_orbit_eV": 0.0, "states_at_fermi_level_with_spin_orbit_per_eV_per_atom": 0.85, "dimensions_of_bonding": 3, "is_polar": false, "nearest_neighbours_Å": {"Cr–Cr": 2.35, "Cr–Mn": 2.44, "W–Mn": 2.77}, "neighbours": {"W": "3 Mn at 2.77 Å, 9 Cr (6 at 2.78 and 3 at 2.91 Å) and 4 W (3 at 2.93 and 1 at 2.97 Å)", "Cr": "4 Cr at 2.35 Å, 2 Mn at 2.44 Å and 6 W (4 at 2.78 and 2 at 2.91 Å) [icosahedron]", "Mn": "6 Cr at 2.44 Å and 6 W at 2.77 Å [icosahedron]"}, "lowest_mixture_of_other_formulas": [{"formula": "Cr", "share_of_atoms": 0.5}, {"formula": "W", "share_of_atoms": 0.333}, {"formula": "Mn", "share_of_atoms": 0.167}], "energy_above_that_mixture_meV_per_atom": 234}, "notes_on_the_results": {"notes": ["The magnetic order is undecided, since the lowest states are too close to rank with confidence.", "In its magnetic order, a distortion strains the crystal by up to 0.4%, which is averaged out in the structure that is given."]}, "run_times": {"relaxation_and_ground_state": ["The learned potential PET-OMat, first guess at the structure, which DFT may not use (6 atoms): 8 s on 4 vCPUs (Intel Xeon).", "r²SCAN single point, 13 runs: from 6 s (6 atoms, 5×5×5 k-mesh, spin-polarised) to 40 s (12 atoms, 256 k-points, spin-polarised, light settings) on 4 vCPUs (AMD EPYC), summing to 3.6 min.", "r²SCAN single point, 13 runs (spin-polarised): from 8 s (12 atoms, 578 k-points) to 37 s (12 atoms, 392 k-points, light settings) on 16 vCPUs (AMD EPYC), summing to 4.8 min.", "r²SCAN relaxation, 6 runs (spin-polarised): from 11 s (6 atoms, 8×8×8 k-mesh, 7 steps) to 38 s (12 atoms, 216 k-points, 8 steps) on 16 vCPUs (AMD EPYC), summing to 2.3 min.", "r²SCAN relaxation (6 atoms, 8×8×8 k-mesh, 5 steps): 15 s on 4 vCPUs (AMD EPYC).", "r²SCAN single point with band energies (12 atoms, 560 k-points, bands at 411 k-points, spin-polarised): 50 s on 16 vCPUs (AMD EPYC).", "r²SCAN single point with density of states (12 atoms, 108 k-points, 864-point k-mesh for the density of states, spin-polarised): 20 s on 16 vCPUs (AMD EPYC).", "r²SCAN+SOC single point with density of states (12 atoms, 108 k-points, 864-point k-mesh for the density of states): 79 s on 16 vCPUs (AMD EPYC).", "Together these used 2.8 vCPU-hours."]}}